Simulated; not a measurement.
{"property": "migration barrier of a dopant or an impurity", "host": "HfZrO4", "host_structure": "ordered ferroelectric", "guest": "Au", "defect": "interstitial Au", "charge": 3, "unpaired_electrons": 0, "choice_of_charge": "A rough first look in r²SCAN tried the charges +3, +1 and −1. This one was taken as the lowest of those over part of the gap. It needn't be the stable one at a given Fermi level.", "definition": "The highest point of the lowest path that was found on which the guest can travel without end in at least one direction, counted from the defect's lowest form (a form is a relaxed local minimum), at a fixed charge and spin. As for diffusion in equilibrium, the path needn't pass through that form, though a guest that starts there has to get out of it first. The guest may take a host atom's site while that atom stays beside it (within 3.3 Å for the lowest form, unless the path has a lower one, and about 4.7 Å on the way, or 0.3 Å more in the larger cell). It leaves out the energy to form the defect, and any trapping at others.", "method": "Plane-wave PAW DFT in our DFT code, on the host's r²SCAN lattice, with the supercell fixed and all atoms free. Forms were relaxed from many starts and joined by climbing-image elastic bands, in r²SCAN at 420 eV, in 96 sites with one mean-value k-point. The search then went on from its low forms and hops in 240 sites with the Γ point. In all it took 244 relaxations and 198 bands in r²SCAN. r²SCAN's barrier is from single points on the deciding structures, at 520 eV with one mean-value k-point. HSE06's adds to each of those the change from r²SCAN to HSE06 in the 96-site cell, where both relaxed the forms and the bands. HSE06 had no search of its own. The barrier has no spin polarisation. Single points at 420 eV, with the searches' k-points, then tested the lowest form and the highest saddle against r²SCAN's triplet and, if that lay under 2.5 eV above, against a start with opposite spins. Warnings about magnetism can come from those. A charged cell has a uniform background, and no correction, which would nearly cancel in a barrier. There is no zero-point, thermal, spin–orbit or added dispersion term.", "known_errors": "Against measured barriers of interstitials, r²SCAN missed 13 in covalent semiconductors, mostly silicon, by 0.11 eV on average (at worst 0.75 too low); 5 of H, Li and He in TiO₂, SnO₂ and In₂O₃ by 0.42 eV on average (at worst 1.15 too low); and 10 loosely measured ones, most in nitrides, by 0.43 eV on average (at worst 1.15 too low). HSE06 did about as well. None was of a halogen or in HfO₂, ZrO₂ or Al₂O₃, and a measured barrier can include trapping or be along a harder direction. The search can miss a lower form or path. A second one, with other random starts and twice the effort, moved 3 of 97 barriers by over 0.1 eV. VASP, on the same structures, came within 0.02 eV of 18 r²SCAN barriers of closed-shell defects in hosts with a gap, on average, and 0.11 at worst.", "doubts": ["Some of these results are doubtful; see the notes after them."], "migration_barrier_eV": {"r2SCAN": 1.93, "HSE06": 2.33}, "r2SCAN_barrier_is_for_travel": "along [1 0 0]", "directions": {"about": "These are r²SCAN's as relaxed, and those by extent count from form A. Directions and planes are in the conventional cell, and stand for their equivalents, which together may span more dimensions than one path does. All but the lowest had a lighter search, and so are upper bounds.", "r2SCAN_barriers_by_extent_of_travel_eV": {"along [1 0 0]": 1.93, "within the (0 1 0) plane": 2.01, "in all three dimensions": 3.48}}, "path": {"about": "Structures and energies here are r²SCAN's as relaxed, before the final single points, and energies count from form A. A letter stands for all of a form's copies by symmetry, and a hop may be taken either way. Up to five of the lowest forms are listed, with those on the path. Other atoms than those named may lie well off their sites.", "forms": {"A": {"r2SCAN_energy_eV": 0.0, "is": "Au between the sites. Nearest to the guest are 4 O at 1.95 to 2.01 Å and 1 O at 2.41 Å."}, "B": {"r2SCAN_energy_eV": 0.02, "is": "Au between the sites. Nearest to the guest are 4 O at 1.96 to 2.01 Å and 1 O at 2.39 Å."}, "C": {"r2SCAN_energy_eV": 0.24, "is": "Au between the sites, with a displaced Hf atom 2.6 Å from it. Nearest to the guest are 4 O at 1.95 to 2.01 Å."}, "D": {"r2SCAN_energy_eV": 0.4, "is": "Au between the sites, with a displaced Zr atom 2.6 Å from it. Nearest to the guest are 4 O at 1.95 to 2.02 Å."}, "E": {"r2SCAN_energy_eV": 0.41, "is": "Au between the sites. Nearest to the guest are 4 O at 1.95 to 2.06 Å and 1 O at 2.35 Å."}, "F": {"r2SCAN_energy_eV": 0.86, "is": "Au between the sites. Nearest to the guest are 4 O at 1.96 to 2.02 Å."}, "G": {"r2SCAN_energy_eV": 0.94, "is": "Au between the sites. Nearest to the guest are 4 O at 1.96 to 2.02 Å."}, "H": {"r2SCAN_energy_eV": 1.12, "is": "Au between the sites. Nearest to the guest are 4 O at 1.94 to 2.05 Å."}, "I": {"r2SCAN_energy_eV": 1.13, "is": "Au between the sites. Nearest to the guest are 4 O at 1.93 to 2.03 Å."}, "J": {"r2SCAN_energy_eV": 1.7, "is": "Au between the sites. Nearest to the guest are 4 O at 1.93 to 2.11 Å and 1 O at 2.41 Å."}}, "hops": [{"hop": 1, "between": ["A", "G"], "largest_moves": "Au by 1.3 Å", "r2SCAN_energies_along_it_eV": [0.0, 0.19, 0.95, 1.92, 1.21, 0.94]}, {"hop": 2, "between": ["J", "G"], "largest_moves": "Au by 0.9 Å", "r2SCAN_energies_along_it_eV": [1.7, 1.77, 1.45, 1.08, 0.94]}, {"hop": 3, "between": ["J", "H"], "largest_moves": "O by 0.9 Å and Au by 0.6 Å", "r2SCAN_energies_along_it_eV": [1.7, 1.88, 1.63, 1.23, 1.12]}, {"hop": 4, "between": ["B", "H"], "largest_moves": "Au by 1.5 Å", "r2SCAN_energies_along_it_eV": [0.02, 0.17, 0.76, 1.47, 1.81, 1.32, 1.12]}, {"hop": 5, "between": ["F", "B"], "largest_moves": "Au by 1.3 Å", "r2SCAN_energies_along_it_eV": [0.86, 1.92, 0.91, 0.22, 0.02], "is_the_highest": true, "its_moments_or_occupations_change_on_the_way": true}, {"hop": 6, "between": ["F", "I"], "largest_moves": "Au by 1.5 Å", "r2SCAN_energies_along_it_eV": [0.86, 1.12, 1.65, 1.72, 1.91, 1.32, 1.13]}, {"hop": 7, "between": ["A", "I"], "largest_moves": "Au by 1.6 Å", "r2SCAN_energies_along_it_eV": [0.0, 0.13, 0.69, 1.44, 1.93, 1.3, 1.13]}], "a_sequence_of_hops_that_repeats": [1, 2, 3, 4, 5, 6, 7], "at_the_highest_saddle": "Nearest to the guest are 4 O at 2.01 to 2.19 Å."}, "r2SCAN_as_relaxed_by_sites_in_the_supercell_eV": {"96": 1.88, "240": 1.93, "96, for the larger cell's form and saddle": 1.59}, "structures": {"about": "The cells are the host's r²SCAN ones. The atoms are those within 4.5 Å of the guest, in Å from it, as r²SCAN relaxed them. The saddle needn't lie beside the lowest form.", "space_group": "Pc (7)", "conventional_cell_ang": [[5.079, 0.0, 0.0], [0.0, 5.051, 0.0], [-0.016, 0.0, 5.266]], "supercell_ang": [[10.173, -10.103, -5.266], [-10.173, -10.103, 5.266], [-5.046, -10.103, -10.531]], "lowest_form": ["Au 0.00 0.00 0.00", "O 0.86 -1.31 -1.16", "O -1.08 1.00 1.30", "O -1.53 -1.19 -0.42", "O 1.47 1.38 -0.04", "O -0.97 1.61 -1.50", "Zr -0.26 -0.08 -2.63", "O 1.11 -1.61 1.82", "Hf 2.55 -0.20 0.98", "Zr -0.17 -2.78 0.50", "Zr -0.34 2.80 0.41", "O -1.54 -1.45 2.08", "Hf -2.97 -0.20 0.83", "O 1.57 0.81 2.55", "Zr -0.25 -0.20 3.18", "O 1.56 0.87 -2.85", "O 3.46 -1.22 -0.57", "O -3.52 1.49 -0.16", "O -1.02 -3.55 -1.32", "O 1.57 -3.59 -0.17", "Hf 2.28 2.55 -1.94", "O -1.56 -1.56 -3.29", "Hf 2.33 -2.59 -1.94", "O 1.00 3.85 -0.85", "O 1.00 3.52 1.78", "O 1.02 -1.48 -3.66", "Hf -2.84 2.50 -1.92", "Hf -2.81 -2.60 -1.89", "O -4.02 -1.19 -0.82", "O -1.03 1.50 3.88", "O -1.59 3.98 -0.69", "O -1.58 3.54 1.99", "O -1.07 0.85 -4.18", "O -3.57 0.84 2.50", "O 3.98 1.47 -1.30", "O 3.63 -1.54 2.11", "O 4.21 0.83 1.36"], "highest_saddle": ["Au 0.00 0.00 0.00", "O -1.28 0.44 -1.48", "O 1.86 0.76 -0.17", "O -1.53 0.69 1.27", "O 0.64 -1.95 0.77", "Hf -0.83 2.34 -0.74", "Hf -0.74 -1.03 2.31", "O -1.87 -1.84 0.47", "Zr 2.22 -1.03 -1.13", "O 1.07 0.15 2.48", "O 1.25 0.09 -2.73", "O 0.70 -2.29 -2.00", "O 0.57 3.08 0.64", "Zr 1.96 1.85 1.78", "Hf -0.60 -3.26 -0.58", "Hf -0.55 -0.90 -3.30", "Zr -3.26 -0.90 -0.88", "O -1.84 -2.09 -2.14", "O 0.62 2.85 -2.01", "O 3.25 -1.91 0.42", "O -2.03 3.30 0.53", "O -3.91 0.84 -0.07", "O 3.83 0.84 1.18", "O 0.60 -2.25 3.37", "O -1.40 0.08 3.87", "Zr -3.29 1.81 1.74", "Zr 1.96 -3.30 1.72", "O -1.99 2.94 -2.28", "O 3.96 0.05 -1.54", "O -1.34 0.81 -4.07", "O 0.62 2.81 3.30", "O 1.19 -4.23 -0.08", "O -1.98 -2.36 3.19", "Zr 1.92 1.81 -3.60"]}, "notes_on_the_results": {"doubts": ["r²SCAN's barrier changed by +0.33 eV from the smaller supercell to the larger, so it may not be converged in the cell's size."]}, "warnings_in_any_run_including_those_set_aside": {"cutoff_below_recommended": "The cutoff of 420 eV is below the recommended 500 eV.", "changed_orbitals": "An atom's p, d or f electrons moved to other orbitals or atoms between two SCF runs.", "neb_electronic_states": "The barrier may be based on energies from two different electronic states.", "neb_end_point": "The last end point is at least 0.349 eV higher than another geometry on the same side of the energy maximum, so the barrier from this end point is underestimated.", "lost_moment": "An atom or the cell lost its initial magnetic moment."}, "run_times": ["a first look at one charge, with several r²SCAN relaxations side by side, in our DFT code (97 atoms): 640 s on 16 vCPUs (AMD EPYC).", "a stretch of the search, which is many r²SCAN relaxations and elastic bands, in our DFT code, 7 runs (97 to 241 atoms): 5,674 to 6,772 s each on 16 vCPUs (AMD EPYC).", "r²SCAN single point, in our DFT code, 2 runs (97 atoms): 32 to 47 s each on 16 vCPUs (AMD EPYC).", "r²SCAN single point, at the higher cutoff and on the finer mesh, in our DFT code, 8 runs (241 atoms): 116 to 145 s each on 16 vCPUs (AMD EPYC).", "relaxations in r²SCAN and then in HSE06, in our DFT code, 2 runs (97 atoms): 141 to 161 s each on 16 vCPUs (AMD EPYC).", "elastic bands in r²SCAN and then in HSE06, with their ends' relaxations, in our DFT code, 6 runs (97 atoms): 664 to 1,053 s each on 16 vCPUs (AMD EPYC).", "HSE06 single point, in our DFT code (97 atoms): 129 s on 16 vCPUs (AMD EPYC).", "r²SCAN single points that test a closed shell against spin-polarised states, in our DFT code (241 atoms): 460 s on 16 vCPUs (AMD EPYC).", "r²SCAN and HSE06 single points that test a closed shell against spin-polarised states, in our DFT code, 2 runs (97 atoms): 625 to 663 s each on 16 vCPUs (AMD EPYC)."]}